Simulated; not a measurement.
{"formula": "LaAu8Al4", "space_group": "I4/mmm", "property": "Bader charges", "method": {"name": "r²SCAN, with Bader's analysis of the density", "program": "our DFT code", "known_error": "In our tests on over 100 crystals, our DFT code's and VASP's mean charges of an element differed by 0.01 e in the median, and by about 0.3 e at most, in perchlorates, where our DFT code's match a calculation with all the electrons."}, "notes": ["Sites are numbered by element in the order of the structure's list, and are given only where an element's atoms differ by 0.05 e or more.", "A Bader charge is not an oxidation state: in a salt it's usually smaller, and in an alloy it also counts how the atoms share the space.", "Our own script averages the atoms' charges, and gives any maximum of the density on a bond between two like atoms of a non-metal or metalloid to those atoms.", "Electrons between the atoms, as in an electride, count as an atom's unless the density has a maximum there.", "The values leave out spin–orbit coupling."], "values": {"mean_charges_e": {"La": 1.7, "Au": -1.06, "Al": 1.7}, "charges_of_unlike_sites_e": {"Au1": -0.98, "Au2": -1.14}, "mean_basin_volumes_Å3": {"La": 19.8, "Au": 23.0, "Al": 7.6}}, "structure": {"cell": {"a": 9.24, "c": 5.487}, "sites": [["La", "2a", 0, 0, 0], ["Au", "8i", 0.3311, 0, 0], ["Au", "8j", 0.2797, 0.5, 0], ["Al", "8f", 0.25, 0.25, 0.25]], "relaxed_in": "r²SCAN", "starting_structure": "a calculated one from the Alexandria database"}, "ground_state": {"method": "r²SCAN", "program": "our DFT code", "energy_above_hull_meV_per_atom": 18, "magnetic_order": "none"}, "run_times": {"this_property": ["Our DFT code, r²SCAN single point with Bader charges (13 atoms, 384 k-points): 52 s on 4 vCPUs (AMD EPYC)."]}}